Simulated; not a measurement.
{"material": "amorphous SiO₂/largely crystalline HfO₂ with an oxide layer of 75% Ce and 25% Eu", "family": "dipole layers between amorphous silica and largely crystalline hafnia", "design": {"dopant": "Eu", "codopant": "Ce", "share": 75}, "added_cations_1e14_per_cm2": {"Ce": 5.44, "Eu": 1.81}, "method": "Learned potentials made this structure. NEP89 quenched the two films, and PET-MAD relaxed them, and then, with every mass set to 25 u, melted the middle of the stack at 5000 K, held it at 3200 K for 4.5 ps, cooled it to 1400 K in 9 ps and then to 100 K, and relaxed it. r²SCAN in VASP at 420 eV (PAW, Γ point, dipole correction) then relaxed it for up to 12 steps, towards 0.12 eV/Å. Atoms tagged 0 stayed where the potentials put them, and those tagged 2 moved as one body. A threshold shift is the vacuum step of a blank, which is the same stack with a layer of HfO₂, less this stack's. The learned potential is poor for open 4f shells, so it melted Y in place of Eu, and only the DFT relaxation tells the two apart. There Eu is trivalent, with its 4f electrons held in the core, so their levels are left out of the gap. Our DFT code has no PAW file of Eu, Gd or Yb with 4f in the core, so VASP calculated these cells. The undoped ones are our DFT code's.", "check_against_measurements": "This method missed its check: for six elements, differences between mean shifts were 0.32 V off, where 0.25 was allowed and predicting no change gives 0.44. That supports a large change's direction, and not its size. The other quantities are unchecked. No measured shift was compared for Ce. No measured shift was compared for Eu.", "limits": "There is no silicon channel, gate metal or fixed charge, and the layer was put at the interface by hand. The potentials have no explicit long-range electrostatics. PET-MAD's energies favour large dipoles more than r²SCAN's do, so it probably exaggerates differences between layers. The slab's free faces can set its gap. The melt's height is fixed by an assumed volume for each oxide, which the added thickness mostly repeats.", "note": "This is one small glass. Its step scatters from glass to glass by 0.6 to 1.2 V, depending on the layer, so only the mean of many is a prediction. A state's shares are of its weight inside VASP's PAW spheres, and another division would give other shares.", "zero_of_the_shifts": "The blank only adds HfO₂ to HfO₂, which should shift nothing, yet its vacuum step lies 0.26 ± 0.05 V from that of the stack with no layer, for an unknown cause. So the zero of these shifts is unsure by about that much, and those from the blank were mostly more negative than the measured ones.", "threshold_shift_of_all_cells_V": {"mean": -0.483, "standard_error": 0.062, "cells": 123, "mean_from_the_stack_with_no_layer": -0.203}, "r2SCAN": {"vacuum_step_hafnia_less_silica_eV": 0.284, "slab_gap_eV": 0.388, "highest_filled_state_shares": {"O": 0.89, "Si": 0.0, "Hf": 0.06, "Eu": 0.0, "Ce": 0.04}, "lowest_empty_state_shares": {"O": 0.01, "Si": 0.0, "Hf": 0.0, "Eu": 0.0, "Ce": 0.99}, "threshold_shift_V": -1.26, "largest_force_left_eV_per_angstrom": 0.343, "dopants": {"Ce": {"effective_coordination_number": 4.05, "oxygen_bond_angstrom": 2.165, "share_of_its_oxygens_on_Si": 0.08, "share_of_its_oxygens_on_Hf": 0.92}, "Eu": {"effective_coordination_number": 5.61, "oxygen_bond_angstrom": 2.348, "share_of_its_oxygens_on_Si": 0.42, "share_of_its_oxygens_on_Hf": 0.67}}, "Si_O_Si_bridges": 44, "oxygens_on_one_Si": 9, "O_O_bonds": 0}, "structure_from_the_learned_potentials": {"cell_angstrom": [10.5, 10.5, 30.0], "elements": "O O O O O O Si O Si Si Si O O O O O Si Si Si O O O O O O Si Si Si O O O Si O O O O Si O O O O Si O O O O Si Si O O Si Si O O Si O O O O O Si Si Si Si O O O Si O O O Si O O Hf O O Hf O Hf O O O Hf O Hf O O O O Hf O Hf Hf Hf Hf O O O O O O Hf O O O Hf O Hf O O O O Hf O O Hf Hf O O O Hf O O Hf O Hf O O O Hf Hf O O O Hf Hf O O O O Hf O O O Eu Ce O O Ce O O O O Ce O O O Ce O O Eu Ce O O O Ce", "tags": "10111001101101000101001001100010000101111001000010001111001111100101010121112212222122111221211121121122211112112222121221122112211122122111222111111111111111111111111", "positions_angstrom": [[7.904, 2.581, 10.173], [5.072, 6.774, 6.776], [5.125, 6.673, 10.447], [7.736, 4.456, 11.976], [0.872, 8.328, 12.394], [7.881, 7.636, 6.439], [1.552, 8.604, 6.781], [6.531, 8.67, 11.263], [4.543, 5.216, 9.948], [4.148, 9.952, 6.614], [6.397, 2.501, 16.081], [3.382, 4.628, 10.929], [2.979, 3.093, 6.683], [4.4, 0.772, 13.045], [3.766, 5.393, 8.506], [9.77, 1.144, 8.871], [4.413, 2.364, 6.915], [7.642, 9.866, 11.527], [8.202, 1.289, 9.274], [5.853, 4.256, 9.967], [1.189, 4.68, 8.265], [5.832, 3.13, 6.607], [1.933, 0.287, 12.194], [2.469, 7.542, 7.646], [9.342, 5.638, 5.718], [0.664, 6.809, 11.844], [3.517, 10.365, 12.022], [9.357, 4.074, 6.164], [6.7, 7.83, 8.63], [0.802, 9.751, 7.645], [0.913, 6.732, 10.21], [0.252, 5.694, 9.126], [4.373, 0.968, 6.066], [9.897, 6.681, 8.126], [2.63, 5.498, 6.183], [9.121, 9.372, 11.917], [3.447, 0.871, 9.068], [8.531, 7.851, 16.01], [0.532, 10.006, 10.311], [5.932, 2.582, 11.96], [9.714, 6.303, 12.343], [7.42, 2.819, 6.887], [1.883, 1.278, 8.885], [1.68, 5.746, 12.509], [0.444, 3.66, 6.076], [4.423, 2.023, 8.503], [1.805, 4.212, 6.808], [0.62, 0.262, 8.884], [6.199, 7.018, 17.333], [3.784, 10.035, 8.206], [9.432, 7.019, 6.585], [6.34, 7.835, 7.053], [3.824, 8.834, 12.168], [10.087, 4.574, 10.079], [6.555, 7.442, 10.178], [4.223, 5.562, 13.3], [8.34, 2.939, 5.478], [7.462, 1.465, 7.82], [2.454, 3.322, 12.886], [3.841, 0.573, 10.567], [5.863, 1.431, 13.096], [8.136, 6.031, 12.1], [3.037, 4.833, 12.589], [3.541, 6.37, 7.231], [8.438, 3.956, 7.562], [7.676, 10.497, 10.03], [2.795, 9.296, 5.909], [6.87, 3.496, 11.025], [5.598, 9.187, 6.489], [2.276, 0.622, 14.995], [0.24, 7.899, 6.042], [0.376, 9.858, 11.976], [7.688, 2.929, 22.503], [3.712, 1.714, 17.278], [2.298, 6.348, 20.21], [1.333, 6.555, 18.423], [7.687, 9.93, 22.504], [3.849, 1.175, 23.001], [4.612, 2.946, 19.29], [1.183, 6.424, 24.096], [7.731, 1.177, 24.461], [10.215, 6.426, 22.702], [10.214, 2.926, 22.704], [1.304, 1.8, 13.791], [2.478, 4.675, 24.472], [1.184, 2.924, 24.096], [10.356, 1.507, 18.064], [2.517, 10.394, 18.746], [8.84, 6.76, 18.515], [7.731, 4.676, 24.459], [6.438, 2.923, 24.09], [8.096, 10.038, 18.407], [9.101, 4.675, 22.988], [2.646, 3.068, 20.373], [0.884, 4.34, 16.637], [5.15, 7.344, 19.12], [0.037, 1.174, 24.516], [7.257, 6.768, 13.194], [0.056, 2.396, 12.107], [5.291, 1.174, 24.522], [3.639, 4.732, 20.982], [3.524, 1.184, 20.808], [1.184, 9.923, 24.096], [0.037, 4.676, 24.518], [2.437, 6.428, 22.514], [9.051, 0.889, 20.886], [3.866, 4.091, 17.556], [1.092, 4.567, 20.443], [10.099, 3.322, 19.684], [10.214, 9.924, 22.705], [0.657, 2.709, 15.455], [0.954, 1.909, 20.412], [4.962, 9.924, 22.709], [6.438, 6.423, 24.09], [2.478, 1.178, 24.473], [5.29, 8.173, 24.521], [10.415, 7.354, 17.397], [9.101, 1.175, 22.989], [5.674, 3.879, 16.606], [2.436, 2.929, 22.513], [7.688, 6.428, 22.503], [8.107, 6.572, 20.351], [3.834, 7.696, 20.64], [2.479, 8.177, 24.47], [3.85, 8.174, 22.999], [9.036, 8.331, 20.909], [7.698, 9.971, 20.366], [5.291, 4.674, 24.521], [7.73, 8.176, 24.458], [10.468, 0.169, 13.418], [4.474, 0.729, 18.915], [8.506, 1.281, 17.43], [0.036, 8.173, 24.518], [4.962, 2.924, 22.709], [5.054, 9.296, 18.364], [6.438, 9.923, 24.091], [9.102, 8.174, 22.988], [6.621, 5.39, 19.438], [0.434, 9.111, 16.488], [8.861, 4.618, 20.844], [4.962, 6.423, 22.707], [3.849, 4.674, 23.0], [2.436, 9.93, 22.514], [6.653, 8.027, 20.26], [6.288, 1.223, 17.123], [5.195, 7.521, 13.221], [6.551, 3.16, 20.38], [7.011, 0.322, 12.675], [7.834, 6.564, 10.558], [1.12, 10.194, 20.515], [8.038, 2.731, 19.017], [8.456, 0.081, 15.744], [5.62, 8.778, 14.927], [6.076, 2.061, 14.557], [9.571, 9.092, 14.777], [1.999, 3.402, 18.289], [9.846, 4.312, 17.994], [2.748, 4.68, 16.094], [1.068, 3.195, 10.727], [3.828, 5.813, 18.647], [6.199, 0.889, 20.169], [7.636, 5.225, 17.336], [1.737, 0.886, 16.975], [0.006, 6.011, 15.98], [7.959, 2.967, 16.26], [1.243, 8.243, 20.47], [6.594, 9.064, 16.619]]}, "structure_after_r2SCAN": {"cell_angstrom": [10.5, 10.5, 30.0], "elements": "O O O O O O Si O Si Si Si O O O O O Si Si Si O O O O O O Si Si Si O O O Si O O O O Si O O O O Si O O O O Si Si O O Si Si O O Si O O O O O Si Si Si Si O O O Si O O O Si O O Hf O O Hf O Hf O O O Hf O Hf O O O O Hf O Hf Hf Hf Hf O O O O O O Hf O O O Hf O Hf O O O O Hf O O Hf Hf O O O Hf O O Hf O Hf O O O Hf Hf O O O Hf Hf O O O O Hf O O O Eu Ce O O Ce O O O O Ce O O O Ce O O Eu Ce O O O Ce", "tags": "10111001101101000101001001100010000101111001000010001111001111100101010121112212222122111221211121121122211112112222121221122112211122122111222111111111111111111111111", "positions_angstrom": [[7.887, 2.571, 10.174], [5.072, 6.774, 6.776], [5.119, 6.598, 10.442], [7.715, 4.401, 11.979], [0.832, 8.266, 12.394], [7.881, 7.636, 6.439], [1.552, 8.604, 6.781], [6.504, 8.609, 11.204], [4.497, 5.155, 9.961], [4.148, 9.952, 6.614], [6.401, 2.019, 16.105], [3.283, 4.559, 10.886], [2.979, 3.093, 6.683], [4.346, 0.65, 13.009], [3.766, 5.393, 8.506], [9.77, 1.144, 8.871], [4.413, 2.364, 6.915], [7.624, 9.785, 11.468], [8.202, 1.289, 9.274], [5.782, 4.164, 10.011], [1.189, 4.68, 8.265], [5.832, 3.13, 6.607], [1.844, 0.237, 12.143], [2.469, 7.542, 7.646], [9.342, 5.638, 5.718], [0.66, 6.752, 11.849], [3.423, 10.298, 11.985], [9.357, 4.074, 6.164], [6.7, 7.83, 8.63], [0.802, 9.751, 7.645], [0.924, 6.689, 10.223], [0.252, 5.694, 9.126], [4.373, 0.968, 6.066], [9.897, 6.681, 8.126], [2.63, 5.498, 6.183], [9.104, 9.267, 11.781], [3.447, 0.871, 9.068], [8.668, 7.556, 16.154], [0.511, 9.968, 10.279], [5.933, 2.49, 12.008], [9.713, 6.218, 12.334], [7.42, 2.819, 6.887], [1.883, 1.278, 8.885], [1.7, 5.739, 12.546], [0.444, 3.66, 6.076], [4.423, 2.023, 8.503], [1.805, 4.212, 6.808], [0.62, 0.262, 8.884], [6.191, 6.533, 17.346], [3.784, 10.035, 8.206], [9.432, 7.019, 6.585], [6.34, 7.835, 7.053], [3.713, 8.755, 12.058], [10.082, 4.544, 10.06], [6.545, 7.371, 10.156], [4.233, 5.325, 13.267], [8.34, 2.939, 5.478], [7.462, 1.465, 7.82], [2.27, 3.229, 12.808], [3.796, 0.571, 10.568], [5.825, 1.268, 13.072], [8.132, 5.974, 12.064], [2.974, 4.705, 12.571], [3.541, 6.37, 7.231], [8.438, 3.956, 7.562], [7.651, 10.491, 10.0], [2.795, 9.296, 5.909], [6.827, 3.427, 11.059], [5.598, 9.187, 6.489], [2.134, 0.348, 14.85], [0.24, 7.899, 6.042], [0.289, 9.782, 11.947], [7.527, 2.376, 22.429], [3.781, 1.24, 17.176], [2.223, 5.712, 20.034], [1.291, 5.577, 18.186], [7.526, 9.377, 22.429], [3.688, 0.623, 22.926], [4.533, 2.39, 19.287], [1.023, 5.872, 24.021], [7.571, 0.625, 24.386], [10.055, 5.874, 22.627], [10.054, 2.373, 22.629], [1.128, 1.623, 13.82], [2.318, 4.122, 24.397], [1.023, 2.372, 24.022], [10.359, 0.82, 18.133], [2.546, 9.933, 18.622], [8.869, 6.2, 18.604], [7.57, 4.124, 24.384], [6.278, 2.371, 24.016], [8.062, 9.545, 18.392], [8.94, 4.123, 22.914], [2.554, 2.473, 20.323], [0.838, 4.005, 16.823], [5.09, 6.817, 19.049], [-0.123, 0.622, 24.442], [7.242, 6.737, 13.122], [-0.083, 2.27, 12.049], [5.131, 0.621, 24.447], [3.485, 4.177, 20.898], [3.431, 0.583, 20.739], [1.024, 9.371, 24.022], [-0.124, 4.123, 24.443], [2.277, 5.876, 22.44], [8.843, 0.508, 20.81], [3.854, 3.521, 17.508], [0.965, 3.913, 20.377], [9.945, 2.624, 19.838], [10.053, 9.372, 22.63], [0.56, 2.354, 15.535], [0.889, 1.247, 20.424], [4.801, 9.372, 22.634], [6.277, 5.871, 24.015], [2.318, 0.625, 24.398], [5.13, 7.621, 24.447], [10.436, 6.946, 17.625], [8.941, 0.622, 22.914], [5.71, 3.373, 16.711], [2.276, 2.377, 22.438], [7.528, 5.876, 22.429], [7.976, 6.04, 20.349], [3.573, 7.192, 20.5], [2.318, 7.624, 24.396], [3.69, 7.622, 22.924], [8.914, 7.809, 20.865], [7.597, 9.439, 20.326], [5.13, 4.122, 24.447], [7.57, 7.624, 24.383], [10.356, 0.039, 13.391], [4.476, 0.209, 18.826], [8.529, 0.803, 17.45], [-0.124, 7.621, 24.444], [4.801, 2.372, 22.634], [5.034, 8.784, 18.341], [6.278, 9.371, 24.016], [8.941, 7.622, 22.913], [6.509, 4.902, 19.462], [0.598, 8.588, 16.518], [8.708, 4.048, 20.807], [4.802, 5.871, 22.632], [3.688, 4.122, 22.925], [2.276, 9.378, 22.44], [6.538, 7.52, 20.228], [6.307, 0.697, 17.087], [5.103, 7.41, 13.172], [6.45, 2.644, 20.355], [6.979, 0.195, 12.631], [7.83, 6.482, 10.513], [1.25, 9.597, 20.322], [7.9, 2.234, 18.938], [8.59, -0.3, 15.75], [5.55, 8.492, 14.971], [6.017, 1.77, 14.568], [9.754, 8.731, 14.873], [2.038, 2.774, 18.277], [9.818, 3.524, 18.079], [2.707, 4.082, 16.074], [0.982, 3.145, 10.781], [3.773, 5.276, 18.602], [6.11, 0.347, 20.11], [7.792, 4.598, 17.361], [1.742, 0.566, 16.901], [-0.331, 5.494, 16.228], [7.978, 2.438, 16.232], [0.932, 7.605, 19.613], [6.643, 8.566, 16.652]]}, "run_times": ["melt and quench of 2 cells with the learned potential PET-MAD, 64 runs (167 atoms): 2,068 to 5,262 s each on 4 vCPUs (AMD EPYC, Intel Xeon).", "r²SCAN relaxation in VASP, 128 runs (167 atoms): 1,281 to 13,931 s each on 16 vCPUs (AMD EPYC, Intel Xeon).", "HSE06 single point in VASP, 4 runs (167 atoms): 1,666 to 3,541 s each on 16 vCPUs (AMD EPYC, Intel Xeon)."]}